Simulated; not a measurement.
{"formula": "ZrSiS", "space_group": "P4/nmm", "property": "relaxed structure and ground state", "method": {"name": "optB86b-vdW", "program": "VASP 6.6.1", "in_general": "The crystal is relaxed with density functional theory in VASP, a plane-wave PAW code, using optB86b-vdW, a nonlocal van der Waals functional, with spin. DFT starts from a learned potential's guess (PET-MAD or PET-OMat) where that lies near the starting structure, and from the starting structure too where the guess goes far. A few collinear magnetic orders are tried wherever a moment survives, and the relaxation keeps the starting symmetry unless such an order lowers it. All this is at 0 K, for perfectly ordered crystals, without zero-point energy, spin–orbit coupling or a Hubbard U. VASP gives the energies, forces and stresses, and our own optimiser moves the atoms and the cell, with the stress corrected for the finite cutoff."}, "structure": {"origin_choice": 2, "cell": {"a": 3.548, "c": 8.079}, "sites": [["Zr", "2c", 0.25, 0.25, 0.2702], ["Si", "2a", 0.75, 0.25, 0], ["S", "2c", 0.25, 0.25, 0.6211]], "relaxed_in": "optB86b-vdW", "starting_structure": "a measured one from the Crystallography Open Database", "before_relaxation": {"space_group": "P4/nmm", "origin_choice": 2, "cell": {"a": 3.55, "c": 8.07}, "sites": [["Zr", "2c", 0.25, 0.25, 0.271], ["Si", "2a", 0.75, 0.25, 0], ["S", "2c", 0.25, 0.25, 0.622]]}}, "values": {"volume_Å3_per_atom": 16.95, "density_g_per_cm3": 4.94, "formation_energy_eV_per_atom": -1.321, "band_gap_eV": 0.0, "magnetic_order": "none"}, "measured": ["Measured at an unlisted temperature: a = 3.550 Å and c = 8.070 Å (Onken et al., Zeitschrift für anorganische und allgemeine Chemie 333, 267, 1964; COD 1538429). The relaxed volume is the same. In the measured cell, the relaxed fractional coordinates put every atom within 0.01 Å of its measured place."], "notes_on_the_results": {"notes": ["Relaxed ZrSiS: space group P4/nmm, 6 atoms in the primitive cell, 16.95 Å³ per atom, 4.94 g/cm³", "Neighbours: Zr has 5 S (4 at 2.66 and 1 at 2.83 Å), 4 Si at 2.81 Å and 4 Zr at 3.55 Å. Si has 4 Si at 2.51 Å and 4 Zr at 2.81 Å. S has 5 Zr (4 at 2.66 and 1 at 2.83 Å) [SZr₅ square pyramid].", "Formation energy: −1.321 eV per atom, from hcp Zr (space group P6_3/mmc), Si (space group Fd-3m) and orthorhombic S₈ (space group Fddd).", "Magnetism: no moments. No lower state came from starting with parallel spins.", "Band gap (optB86b-vdW): none, as the valence and conduction bands overlap, by at least 0.43 eV. The density of states at the Fermi level, averaged over about 0.1 eV, is 0.12 per eV per atom."]}, "run_times": {"this_calculation": ["VASP, optB86b-vdW single point, 4 runs (6 atoms): from 15 s (256 k-points, light settings) to 50 s (432 k-points) on 16 vCPUs, summing to 2.2 min.", "The learned potential PET-OMat, finite-difference Hessian to precondition DFT's relaxation, 2 runs (6 atoms): 10 to 11 s each on 4 vCPUs (AMD EPYC).", "VASP, optB86b-vdW relaxation, 2 runs (6 atoms): 97 s (432 k-points, 3 steps) and 1.9 min (196 k-points, 4 steps) on 16 vCPUs.", "VASP, optB86b-vdW single point with band energies (6 atoms, 432 k-points, bands at 481 k-points): 1.7 min on 16 vCPUs (AMD EPYC).", "Together these used 2.0 vCPU-hours."]}}